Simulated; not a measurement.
{"formula": "Sc2Pt3Cu2", "space_group": "C2/m", "property": "electric field gradients and quadrupole couplings", "method": {"name": "r²SCAN", "program": "dft", "known_error": "These runs use's own PAW data, which differ from the ground state's."}, "notes": ["The gradients are for atoms at rest. Vzz is the tensor's principal value of largest size. A coupling is the size of eQVzz/h, for the isotope's tabulated quadrupole moment Q (Stone, IAEA, INDC(NDS)-0833, 2021). A site's number counts its element's sites in the structure's order.", "Spin–orbit coupling is left out, which can move the gradients at and beside Pt. In our tests it moved some heavy elements' by next to nothing, and Bi's in Bi₂Se₃ by over half."], "caution": "Some of these results are doubtful; see the notes after them.", "structure": {"cell": {"a": 7.84, "b": 4.521, "c": 7.281, "beta": 120.29}, "sites": [["Sc", "4i", 0.2539, 0, 0.8271], ["Pt", "2a", 0, 0, 0], ["Pt", "4i", 0.4585, 0, 0.2772], ["Cu", "4i", 0.1893, 0, 0.406]], "relaxed_in": "r²SCAN", "starting_structure": "a calculated one from the Alexandria database"}, "values": {"sites": {"Sc": {"Vzz_1e21_V_per_m2": 2.69, "asymmetry": 0.06, "isotope": "45Sc", "quadrupole_coupling_size_MHz": 14.3, "highest_NQR_line_MHz": 3.06}, "Pt1": {"Vzz_1e21_V_per_m2": -20.6, "asymmetry": 0.24, "Vzz_axis": "towards a neighbouring Cu"}, "Pt2": {"Vzz_1e21_V_per_m2": -6.99, "asymmetry": 0.46, "Vzz_axis": "towards a neighbouring Cu"}, "Cu": {"Vzz_1e21_V_per_m2": 3.0, "asymmetry": 0.96, "isotope": "63Cu", "quadrupole_coupling_size_MHz": 15.9, "highest_NQR_line_MHz": 9.11}}}, "ground_state": {"method": "r²SCAN", "program": "dft", "energy_above_hull_meV_per_atom": 106, "magnetic_order": "none"}, "notes_on_the_results": {"notes": ["By Löwdin's projections in the DFT code, Pt1's d orbitals hold 9.09 electrons, and dxy + dx²−y² − (dxz + dyz)/2 − dz² is −0.02, with z along the axis of Vzz; Pt2's d orbitals hold 9.12 electrons, and dxy + dx²−y² − (dxz + dyz)/2 − dz² is +0.05, with z along the axis of Vzz. These counts move charge from anions to cations, so they compare only between sites with like neighbours, and to about 0.03 electron. A positive imbalance makes Vzz more positive, but uneven p orbitals, which aren't counted, often outweigh it.", "The gradient at Pt1 and Pt2 is what is left of large parts that cancel.", "At Sc and Cu, a coarser mesh of k-points may change the gradient by up to a quarter, or by 0.04 × 10²¹ V/m² where it is small.", "We haven't compared a gradient at Pt1 and Pt2 with measurement, so the known error doesn't cover it.", "Where the asymmetry is near 1, Vzz's sign and axis say little."]}, "run_times": {"this_property": ["r²SCAN single point with electric field gradients (7 atoms, 3,564 k-points): 73 s on 16 vCPUs (Intel Xeon).", "r²SCAN single point with electric field gradients on a coarser k-mesh as a check (7 atoms, 1,728 k-points): 3.2 min on 4 vCPUs (Intel Xeon).", "r²SCAN single point (7 atoms, 847 k-points): 14 s on 16 vCPUs (AMD EPYC).", "Together these used 36 vCPU-minutes."]}}